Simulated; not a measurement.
{"series": "Wet etching of Si(OSiH₃)₂(OH)–Cl, with 3 further water molecules", "what_changes": "the etchant", "about": "These values are gathered from the members' own records, and the series may have further members that aren't given here. A pair of members is compared in the methods that have both. The methods disagree on it if two put it in opposite orders, each by more than any stated margin, and it's otherwise too close to tell if one is within that margin. Signs are counted likewise. A percentage is null where the mean size is within the margin. Agreement between methods doesn't show that they're right.", "quantities": [{"quantity": "the free-energy barrier at 25 °C, in kJ/mol, as the largest rise from the separate reactants, their complex or an intermediate", "methods_and_checks": ["Each cluster is a free molecule, whose name gives the bond that breaks after a dash, or as atoms 1 and 2 of its SMILES, and one step's rate isn't a film's etch rate. The functionals' values are def2-TZVPD single points by PySCF 2.15.1, in SMD water unless another continuum is named, on B3LYP-D4's structures, which a learned potential proposed, and with B3LYP-D4's vibrations. Any CCSD(T) is Psi4 1.11's DLPNO, with MP2's correction to the basis limit and ωB97M-V's solvation. The separate reactants are the cluster alone, and the etchant with its waters, each at 1 mol/L but for water, which is pure. Every method's barrier is along the path whose top is the lowest found by ωB97M-V, though it may start from a minimum beside that path, and every method's highest free energy is on that same path, which needn't be the lowest by the other methods. These calculations missed their check against measurements. ωB97M-V's barriers are 13 kJ/mol (17%) off on average for molecules in water, and order 49 of 53 clearly different pairs rightly, but its differences are about as far off as the measured ones are large. Against films' etch rates it's 27 kJ/mol (30%) off for Si, Ge and their compounds, and 44 (54%) too low for metals' oxides. It orders only 24 of 35 clear pairs of films rightly, and wrongly makes nitride faster than silica in dilute HF, and Ge slower than Si in H₂O₂.", {"for": ["OH⁻", "H₃O⁺ (hydrolysis)", "water, helped by HF"], "about": "Water's own path also runs in such a bath, so a barrier above water's doesn't mean that this etchant slows the step."}, {"for": ["H₃O⁺ (hydrolysis)"], "about": "H₃O⁺ has to stay beside the bond, and one of its own few waters attacks, so its barrier is probably higher than in a bath. "}], "members": [{"member": "water", "note": "Associative.", "ωB97M-V": 41.9, "PBE0-D3(BJ)": 47.3, "r²SCAN-D4": 42.2, "LC-ωPBE-D3(BJ)": 47.6, "ωB97M-V in C-PCM": 43.6}, {"member": "OH⁻", "note": "Direct.", "ωB97M-V": 46.0, "PBE0-D3(BJ)": 53.6, "r²SCAN-D4": 47.6, "LC-ωPBE-D3(BJ)": 53.0, "ωB97M-V in C-PCM": 42.7}, {"member": "H₃O⁺ (hydrolysis)", "note": "Associative.", "PBE0-D3(BJ)": 69.5, "r²SCAN-D4": 65.8, "LC-ωPBE-D3(BJ)": 74.5, "ωB97M-V in C-PCM": 78.8}, {"member": "HF", "note": "Associative.", "ωB97M-V": 45.1, "PBE0-D3(BJ)": 49.4, "r²SCAN-D4": 40.5, "LC-ωPBE-D3(BJ)": 48.4, "ωB97M-V in C-PCM": 51.7}, {"member": "F⁻", "note": "Associative.", "ωB97M-V": 23.0, "PBE0-D3(BJ)": 33.8, "r²SCAN-D4": 21.9, "LC-ωPBE-D3(BJ)": 36.1, "CCSD(T)": 32.2, "ωB97M-V in C-PCM": 19.3}, {"member": "HF₂⁻", "note": "Direct.", "ωB97M-V": 45.7, "PBE0-D3(BJ)": 52.1, "LC-ωPBE-D3(BJ)": 56.1, "ωB97M-V in C-PCM": 40.3}, {"member": "water, helped by HF", "note": "Associative.", "ωB97M-V": 47.0, "PBE0-D3(BJ)": 51.6, "r²SCAN-D4": 43.4, "LC-ωPBE-D3(BJ)": 52.0, "ωB97M-V in C-PCM": 55.0}]}, {"quantity": "the path's highest free energy above the separate reactants at 25 °C, in kJ/mol", "methods_and_checks": ["Each cluster is a free molecule, whose name gives the bond that breaks after a dash, or as atoms 1 and 2 of its SMILES, and one step's rate isn't a film's etch rate. The functionals' values are def2-TZVPD single points by PySCF 2.15.1, in SMD water unless another continuum is named, on B3LYP-D4's structures, which a learned potential proposed, and with B3LYP-D4's vibrations. Any CCSD(T) is Psi4 1.11's DLPNO, with MP2's correction to the basis limit and ωB97M-V's solvation. The separate reactants are the cluster alone, and the etchant with its waters, each at 1 mol/L but for water, which is pure. Every method's barrier is along the path whose top is the lowest found by ωB97M-V, though it may start from a minimum beside that path, and every method's highest free energy is on that same path, which needn't be the lowest by the other methods. These calculations missed their check against measurements. ωB97M-V's barriers are 13 kJ/mol (17%) off on average for molecules in water, and order 49 of 53 clearly different pairs rightly, but its differences are about as far off as the measured ones are large. Against films' etch rates it's 27 kJ/mol (30%) off for Si, Ge and their compounds, and 44 (54%) too low for metals' oxides. It orders only 24 of 35 clear pairs of films rightly, and wrongly makes nitride faster than silica in dilute HF, and Ge slower than Si in H₂O₂.", {"for": ["OH⁻", "H₃O⁺ (hydrolysis)", "water, helped by HF"], "about": "Water's own path also runs in such a bath, so a barrier above water's doesn't mean that this etchant slows the step."}, {"for": ["H₃O⁺ (hydrolysis)"], "about": "H₃O⁺ has to stay beside the bond, and one of its own few waters attacks, so its barrier is probably higher than in a bath. "}], "members": [{"member": "water", "ωB97M-V": 41.9, "PBE0-D3(BJ)": 47.3, "r²SCAN-D4": 42.2, "LC-ωPBE-D3(BJ)": 47.6, "ωB97M-V in C-PCM": 43.6}, {"member": "OH⁻", "ωB97M-V": 14.8, "PBE0-D3(BJ)": 23.0, "r²SCAN-D4": 15.2, "LC-ωPBE-D3(BJ)": 25.9, "ωB97M-V in C-PCM": 9.6}, {"member": "H₃O⁺ (hydrolysis)", "PBE0-D3(BJ)": 69.5, "r²SCAN-D4": 65.8, "LC-ωPBE-D3(BJ)": 74.5, "ωB97M-V in C-PCM": 78.8}, {"member": "HF", "ωB97M-V": 45.1, "PBE0-D3(BJ)": 49.4, "r²SCAN-D4": 40.5, "LC-ωPBE-D3(BJ)": 48.4, "ωB97M-V in C-PCM": 51.7}, {"member": "F⁻", "ωB97M-V": 23.0, "PBE0-D3(BJ)": 33.8, "r²SCAN-D4": 21.9, "LC-ωPBE-D3(BJ)": 36.1, "CCSD(T)": 32.2, "ωB97M-V in C-PCM": 19.3}, {"member": "HF₂⁻", "ωB97M-V": 45.7, "PBE0-D3(BJ)": 52.1, "LC-ωPBE-D3(BJ)": 56.1, "ωB97M-V in C-PCM": 40.3}, {"member": "water, helped by HF", "ωB97M-V": 47.0, "PBE0-D3(BJ)": 51.6, "r²SCAN-D4": 43.4, "LC-ωPBE-D3(BJ)": 52.0, "ωB97M-V in C-PCM": 55.0}]}, {"quantity": "the free energy of the whole reaction with the neutral reagent, between separate molecules with no explicit water at 25 °C, in kJ/mol", "methods_and_checks": ["Each cluster is a free molecule, whose name gives the bond that breaks after a dash, or as atoms 1 and 2 of its SMILES, and one step's rate isn't a film's etch rate. The functionals' values are def2-TZVPD single points by PySCF 2.15.1, in SMD water unless another continuum is named, on B3LYP-D4's structures, which a learned potential proposed, and with B3LYP-D4's vibrations. Any CCSD(T) is Psi4 1.11's DLPNO, with MP2's correction to the basis limit and ωB97M-V's solvation. The separate reactants are the cluster alone, and the etchant with its waters, each at 1 mol/L but for water, which is pure.", "Against eight measured equilibria, ωB97M-V's net reactions are 28 kJ/mol (109%) too favourable for the four in which HF replaces a borate's OH, and 6 (47%) off on average for the rest.", {"for": ["HF"], "about": "Against the NBS tables (Wagman et al., J. Phys. Chem. Ref. Data 11, Suppl. 2, 1982), ωB97M-V in SMD hydrates a lone HF 14 kJ/mol (43%) too weakly, and a water 4 kJ/mol (16%) too strongly, which by itself makes the side with HF too high."}], "members": [{"member": "water", "ωB97M-V": -13.1, "PBE0-D3(BJ)": -7.9, "r²SCAN-D4": -13.4, "LC-ωPBE-D3(BJ)": -10.6, "CCSD(T)": -12.9, "ωB97M-V in C-PCM": -18.8}, {"member": "HF", "ωB97M-V": -44.0, "PBE0-D3(BJ)": -37.7, "r²SCAN-D4": -46.3, "LC-ωPBE-D3(BJ)": -40.5, "CCSD(T)": -45.1, "ωB97M-V in C-PCM": -47.2}], "agreement": {"margin": 4.0, "all methods": {"on_each_member's_sign": {"agree": 2, "disagree": 0}, "on_each_pair's_order": {"agree": 1, "disagree": 0}}, "PBE0-D3(BJ) against ωB97M-V": {"on_each_member's_sign": {"agree": 2, "disagree": 0}, "on_each_pair's_order": {"agree": 1, "disagree": 0}, "mean_difference": 5.75, "mean_absolute_difference_as_percent_of_the_mean_size": 20.1, "mean_absolute_difference_in_changes_between_members_as_percent_of_their_mean_size": 3.6}, "r²SCAN-D4 against ωB97M-V": {"on_each_member's_sign": {"agree": 2, "disagree": 0}, "on_each_pair's_order": {"agree": 1, "disagree": 0}, "mean_difference": -1.3, "mean_absolute_difference_as_percent_of_the_mean_size": 4.6, "mean_absolute_difference_in_changes_between_members_as_percent_of_their_mean_size": 6.5}, "LC-ωPBE-D3(BJ) against ωB97M-V": {"on_each_member's_sign": {"agree": 2, "disagree": 0}, "on_each_pair's_order": {"agree": 1, "disagree": 0}, "mean_difference": 3.0, "mean_absolute_difference_as_percent_of_the_mean_size": 10.5, "mean_absolute_difference_in_changes_between_members_as_percent_of_their_mean_size": 3.2}, "CCSD(T) against ωB97M-V": {"on_each_member's_sign": {"agree": 2, "disagree": 0}, "on_each_pair's_order": {"agree": 1, "disagree": 0}, "mean_difference": -0.45, "mean_absolute_difference_as_percent_of_the_mean_size": 2.3, "mean_absolute_difference_in_changes_between_members_as_percent_of_their_mean_size": 4.2}, "ωB97M-V in C-PCM against ωB97M-V": {"on_each_member's_sign": {"agree": 2, "disagree": 0}, "on_each_pair's_order": {"agree": 1, "disagree": 0}, "mean_difference": -4.45, "mean_absolute_difference_as_percent_of_the_mean_size": 15.6, "mean_absolute_difference_in_changes_between_members_as_percent_of_their_mean_size": 8.1}}}]}